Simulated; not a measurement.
{"material": "TiRh₃ on 4H-SiC(000-1)", "family": "contacts to silicon carbide", "design": {"semiconductor": "4H-SiC", "face": "(000-1)", "contact": "TiRh3"}, "name": "TiRh₃ on 4H-SiC(000-1)", "semiconductor": "4H-SiC", "semiconductor_face": "(000-1)", "contact": "TiRh3", "contact_structure": "relaxed from COD 1537861", "contact_space_group": "Pm-3m", "spin": "none, so any magnetic order is left out", "terminating_element": null, "segregated_element": null, "method": "Periodic cells of alternating semiconductor and contact, each with two interfaces and its own orientation of the contact, which takes the strain. The learned potential PET-MAD chose each cell's endings and arrangement. Our DFT code then relaxed all but the semiconductor's middle in r²SCAN (PAW, 480 eV). A barrier joins r²SCAN's Fermi level to the bulk's HSE06 band edges through the electrostatic potential in that middle, with spin–orbit coupling in the valence edge. It is the named face's, and the interface energy is the mean of that face's and the opposite one's. The interface energy is against the bulk semiconductor and the strained contact, whose strain energy is the learned potential's, at the chemical potentials given, which are in the middle of any range that is left free, and against the pure element for any added atoms. That with no reservoir has each cell at the potentials that favour it least, of those that the two crystals allow. A relaxation has settled once its forces are under 0.12 eV/Å and the next step promises under 0.03 eV, or once they are under 0.35 eV/Å and two steps have gained under 0.03 eV.", "check_against_measurements": {"summary": "This method failed its comparison with measurements on such contacts. Against 8 published barriers of cleanly laid or reacted contacts on bare 6H-SiC, it was 0.39 eV off (root mean square), and 0.18 eV too high on average. Seven more, on oxygen-covered 3C-SiC, were 0.71 eV too low. Over all 15, the difference between two contacts was 0.51 eV off, which is worse than the 0.41 eV of predicting none, and had the right sign in only 12 of 23 pairs that differ by 0.2 eV or more. Most compounds, and interface energies, are unchecked. The calculated gaps are 0.11 to 0.14 eV under the measured ones in Hara's thesis (Kyoto University). So these values are this method's, and aren't known to be a real contact's.", "properties": {}}, "notes": ["on this polar face the barrier is rough, as the potential's slope in the semiconductor's middle is followed in a straight line to the face", "every interface is clean and at 0 K; the search lets the outer 3 to 4 Å of each crystal mix, which for a reactive metal can take up most or all of the contact, as that may be only 11 Å thick", "the search is short and can miss the lowest arrangement, and the barriers have no image lowering or band bending", "the k-mesh is shifted to leave out the zone's centre, so states at a band's very edge aren't sampled; a negative barrier means that the Fermi level lies in the band, and its size is rough", "VASP supplied the band edges' small steps from the k-mesh to the true extrema, and the spin–orbit shift", "the search could add or remove outer atoms, so the element that meets the contact needn't be the one that usually ends this face"], "electron_barrier_eV": 1.83, "hole_barrier_eV": 1.31, "hse06_band_gap_eV": 3.14, "interface_energy_J_per_m2": 0.67, "interface_energy_with_no_reservoir_J_per_m2": 1.33, "values_are": "means over the cells", "cells_without_a_result": 0, "barrier_standard_error_eV": 0.76, "barrier_standard_error_is": "from these cells' scatter", "chemical_potentials_against_the_elements_eV": {"Si": -0.36, "C": -0.36, "Ti": -1.35, "Rh": -0.45}, "cells": [{"contact_face": "(111)", "contact_strains_percent": [-1.4, -1.4], "area_angstrom2": 24.6, "formula": "C24Rh17Si27Ti6", "electron_barrier_eV": 2.59, "hole_barrier_eV": 0.55, "interface_energy_J_per_m2": 0.74, "rough_electron_barrier_at_the_opposite_face_eV": 1.31, "k_mesh": [6, 6, 1], "largest_force_eV_per_angstrom": 0.11, "relaxation_settled": true, "thickest_mixed_layer_angstrom": 0.3, "contact_atoms": 23, "contact_atoms_over_3.6_angstrom_from_the_semiconductors": 12, "structure_from_the_learned_potential": {"lattice_angstrom": [[4.614, 2.664, 0.0], [-4.614, 2.664, 0.0], [1.315, -1.248, 35.243]], "species": ["Ti", "Rh", "Rh", "Rh", "Si", "Rh", "Rh", "Ti", "Si", "Si", "Si", "C", "C", "C", "Si", "Si", "Si", "C", "C", "C", "Si", "Si", "Si", "C", "C", "C", "Si", "Si", "Si", "C", "C", "C", "Si", "Si", "Si", "C", "C", "C", "Si", "Si", "Si", "C", "C", "C", "Si", "Si", "Si", "C", "C", "C", "Si", "Si", "Si", "C", "C", "C", "Si", "Si", "Rh", "Rh", "Rh", "Ti", "Rh", "Rh", "Rh", "Ti", "Ti", "Rh", "Rh", "Rh", "Ti", "Rh", "Rh", "Rh"], "cartesian_positions_angstrom": [[1.766, 1.322, -15.006], [-0.516, 2.616, -14.97], [1.801, 3.976, -14.813], [4.074, 2.62, -14.735], [-3.777, 2.341, -12.771], [0.887, 2.46, -12.702], [-1.574, 3.508, -12.687], [-1.446, 0.92, -12.546], [1.478, 2.605, -10.432], [-1.537, 2.761, -10.422], [0.054, 5.297, -10.384], [-1.543, 0.897, -9.904], [0.006, 3.553, -9.711], [-3.079, 3.546, -9.698], [-1.538, 0.893, -7.926], [0.002, 3.555, -7.851], [-3.076, 3.552, -7.844], [3.076, 1.794, -7.256], [-0.013, 1.773, -7.253], [1.55, 4.433, -7.25], [-0.007, 1.774, -5.356], [1.546, 4.437, -5.353], [-1.537, 4.45, -5.356], [1.538, 0.89, -4.728], [-1.537, 0.889, -4.715], [0.0, 3.553, -4.727], [1.538, 0.888, -2.832], [-1.538, 0.888, -2.832], [0.0, 3.552, -2.832], [-1.538, 2.664, -2.209], [0.0, 0.0, -2.209], [1.538, 2.664, -2.209], [-1.538, 2.664, -0.315], [0.0, 0.0, -0.315], [1.538, 2.664, -0.315], [1.538, 0.888, 0.315], [-1.538, 0.888, 0.315], [0.0, 3.552, 0.315], [1.538, 0.888, 2.203], [-1.538, 0.888, 2.203], [0.0, 3.552, 2.203], [0.0, 1.776, 2.826], [1.538, 4.44, 2.826], [-1.538, 4.44, 2.826], [0.001, 1.776, 4.728], [1.537, 4.437, 4.728], [-1.539, 4.44, 4.728], [1.538, 0.882, 5.352], [-1.535, 0.889, 5.352], [-0.005, 3.552, 5.352], [1.54, 0.942, 7.262], [3.024, 3.523, 7.263], [0.047, 3.519, 7.263], [1.537, 2.661, 7.857], [-0.0, -0.002, 7.84], [-1.538, 2.661, 7.849], [0.002, 0.003, 9.669], [-1.536, 2.664, 9.686], [-0.758, 1.321, 11.374], [-3.089, 2.667, 11.374], [-0.758, 4.011, 11.373], [1.543, 2.666, 11.483], [3.07, 2.663, 13.633], [0.777, 3.988, 13.634], [0.776, 1.34, 13.641], [-1.536, 2.666, 13.747], [0.004, 0.009, 15.877], [0.007, 2.672, 15.895], [-2.307, 1.331, 15.881], [2.31, 1.338, 15.897], [1.54, 2.66, 18.133], [-3.08, 2.655, 18.112], [-0.756, 4.004, 18.136], [-0.772, 1.325, 18.092]]}, "structure_relaxed_in_r2scan": {"lattice_angstrom": [[4.614, 2.664, 0.0], [-4.614, 2.664, 0.0], [1.382, -1.206, 35.187]], "species": ["Ti", "Rh", "Rh", "Rh", "Si", "Rh", "Rh", "Ti", "Si", "Si", "Si", "C", "C", "C", "Si", "Si", "Si", "C", "C", "C", "Si", "Si", "Si", "C", "C", "C", "Si", "Si", "Si", "C", "C", "C", "Si", "Si", "Si", "C", "C", "C", "Si", "Si", "Si", "C", "C", "C", "Si", "Si", "Si", "C", "C", "C", "Si", "Si", "Si", "C", "C", "C", "Si", "Si", "Rh", "Rh", "Rh", "Ti", "Rh", "Rh", "Rh", "Ti", "Ti", "Rh", "Rh", "Rh", "Ti", "Rh", "Rh", "Rh"], "cartesian_positions_angstrom": [[1.695, 1.26, -15.01], [-0.579, 2.561, -14.937], [1.732, 3.906, -14.795], [4.0, 2.558, -14.722], [-3.794, 2.344, -12.782], [0.828, 2.453, -12.685], [-1.594, 3.55, -12.694], [-1.469, 0.923, -12.49], [1.499, 2.614, -10.424], [-1.503, 2.763, -10.426], [0.078, 5.312, -10.379], [-1.522, 0.904, -9.914], [0.033, 3.567, -9.713], [-3.052, 3.551, -9.703], [-1.526, 0.898, -7.916], [0.016, 3.56, -7.85], [-3.061, 3.556, -7.846], [3.089, 1.796, -7.258], [0.002, 1.777, -7.258], [1.562, 4.439, -7.253], [-0.0, 1.776, -5.354], [1.552, 4.439, -5.352], [-1.531, 4.452, -5.353], [1.544, 0.892, -4.734], [-1.531, 0.892, -4.72], [0.006, 3.555, -4.733], [1.538, 0.888, -2.832], [-1.538, 0.888, -2.832], [0.0, 3.552, -2.832], [-1.538, 2.664, -2.209], [0.0, 0.0, -2.209], [1.538, 2.664, -2.209], [-1.538, 2.664, -0.315], [0.0, 0.0, -0.315], [1.538, 2.664, -0.315], [1.538, 0.888, 0.315], [-1.538, 0.888, 0.315], [0.0, 3.552, 0.315], [1.538, 0.888, 2.203], [-1.538, 0.888, 2.203], [0.0, 3.552, 2.203], [0.0, 1.776, 2.826], [1.538, 4.44, 2.826], [-1.538, 4.44, 2.826], [0.001, 1.776, 4.728], [1.537, 4.438, 4.728], [-1.539, 4.441, 4.728], [1.538, 0.883, 5.355], [-1.534, 0.891, 5.356], [-0.005, 3.554, 5.355], [1.54, 0.94, 7.256], [3.03, 3.529, 7.258], [0.043, 3.524, 7.256], [1.537, 2.664, 7.862], [0.0, -0.0, 7.839], [-1.539, 2.665, 7.854], [0.008, -0.004, 9.652], [-1.537, 2.669, 9.679], [-0.766, 1.323, 11.376], [-3.086, 2.665, 11.386], [-0.766, 4.009, 11.38], [1.534, 2.664, 11.374], [3.068, 2.66, 13.629], [0.771, 3.983, 13.625], [0.775, 1.335, 13.634], [-1.538, 2.66, 13.722], [0.001, 0.005, 15.841], [0.002, 2.667, 15.875], [-2.314, 1.334, 15.866], [2.305, 1.34, 15.873], [1.536, 2.662, 18.103], [-3.08, 2.66, 18.086], [-0.756, 4.006, 18.102], [-0.772, 1.321, 18.073]]}}, {"contact_face": "(100)", "contact_strains_percent": [-1.4, -5.1], "area_angstrom2": 41.0, "formula": "C40Rh31Si47Ti9", "electron_barrier_eV": 1.07, "hole_barrier_eV": 2.07, "interface_energy_J_per_m2": 0.59, "rough_electron_barrier_at_the_opposite_face_eV": 1.42, "k_mesh": [6, 4, 1], "largest_force_eV_per_angstrom": 0.235, "relaxation_settled": true, "thickest_mixed_layer_angstrom": 0.9, "contact_atoms": 40, "contact_atoms_over_3.6_angstrom_from_the_semiconductors": 20, "structure_from_the_learned_potential": {"lattice_angstrom": [[0.0, 5.327, 0.0], [-7.689, 2.664, 0.0], [3.292, -2.123, 35.955]], "species": ["Ti", "Ti", "Ti", "Rh", "Rh", "Rh", "Si", "Rh", "Rh", "Rh", "Rh", "Rh", "Si", "Si", "Si", "Si", "Si", "C", "C", "C", "C", "C", "Si", "Si", "Si", "Si", "Si", "C", "C", "C", "C", "C", "Si", "Si", "Si", "Si", "Si", "C", "C", "C", "C", "C", "Si", "Si", "Si", "Si", "Si", "C", "C", "C", "C", "C", "Si", "Si", "Si", "Si", "Si", "C", "C", "C", "C", "C", "Si", "Si", "Si", "Si", "Si", "C", "C", "C", "C", "C", "Si", "Si", "Si", "Si", "Si", "C", "C", "C", "C", "C", "Si", "Si", "Si", "Si", "Si", "C", "C", "C", "C", "C", "Si", "Si", "Si", "Si", "Si", "Rh", "Rh", "Rh", "Rh", "Rh", "Si", "Rh", "Rh", "Ti", "Rh", "Ti", "Ti", "Rh", "Rh", "Rh", "Rh", "Rh", "Rh", "Ti", "Ti", "Ti", "Rh", "Rh", "Rh", "Rh", "Rh", "Rh", "Rh", "Rh", "Rh"], "cartesian_positions_angstrom": [[-5.718, 5.181, -14.638], [-3.068, 2.154, -14.609], [-0.61, 5.019, -14.542], [-5.632, 2.443, -14.482], [-0.539, 2.328, -14.462], [-3.197, 4.95, -14.458], [-4.381, 3.6, -12.789], [-2.044, 3.388, -12.561], [-7.171, 6.818, -12.46], [-6.591, 4.188, -12.44], [-1.571, 0.731, -12.318], [-4.457, 6.348, -12.245], [-3.039, 5.306, -10.447], [-7.683, 7.984, -10.43], [-6.18, 5.335, -10.411], [-1.528, 2.667, -10.398], [-4.62, 2.679, -10.374], [-4.61, 6.203, -9.821], [-1.53, 0.889, -9.774], [-6.157, 3.55, -9.756], [-3.082, 3.553, -9.754], [-0.005, 3.553, -9.741], [-4.609, 6.217, -7.888], [-1.536, 0.887, -7.876], [-3.078, 3.558, -7.863], [-6.156, 3.555, -7.863], [-7.69, 6.218, -7.859], [-3.076, 1.776, -7.265], [-4.618, 4.448, -7.257], [-6.144, 7.102, -7.258], [-0.004, 1.776, -7.25], [-1.54, 4.443, -7.249], [-1.538, 4.443, -5.351], [-7.691, 4.44, -5.352], [-6.148, 7.104, -5.354], [-4.614, 4.444, -5.353], [-3.076, 1.776, -5.356], [-7.688, 6.217, -4.724], [-6.151, 3.553, -4.725], [-4.612, 6.217, -4.722], [-3.077, 3.552, -4.726], [-1.54, 0.89, -4.722], [-7.69, 6.215, -2.832], [-6.152, 3.552, -2.832], [-4.614, 6.215, -2.832], [-3.076, 3.552, -2.832], [-1.538, 0.888, -2.832], [-6.152, 5.327, -2.209], [-4.614, 2.664, -2.209], [-3.076, 5.327, -2.209], [-1.538, 2.664, -2.209], [0.0, 0.0, -2.209], [-6.152, 5.327, -0.315], [-4.614, 2.664, -0.315], [-3.076, 5.327, -0.315], [-1.538, 2.664, -0.315], [0.0, 0.0, -0.315], [-7.69, 6.215, 0.315], [-6.152, 3.552, 0.315], [-4.614, 6.215, 0.315], [-3.076, 3.552, 0.315], [-1.538, 0.888, 0.315], [-7.69, 6.215, 2.203], [-6.152, 3.552, 2.203], [-4.614, 6.215, 2.203], [-3.076, 3.552, 2.203], [-1.538, 0.888, 2.203], [-1.538, 4.44, 2.826], [-7.69, 4.44, 2.826], [-6.152, 7.103, 2.826], [-4.614, 4.44, 2.826], [-3.076, 1.776, 2.826], [-1.537, 4.438, 4.716], [-7.689, 4.439, 4.707], [-6.147, 7.096, 4.721], [-4.615, 4.447, 4.714], [-3.079, 1.777, 4.726], [-7.69, 6.208, 5.36], [-6.152, 3.55, 5.326], [-4.609, 6.212, 5.391], [-3.084, 3.563, 5.354], [-1.532, 0.887, 5.349], [-6.153, 3.54, 7.192], [-1.521, 0.886, 7.225], [-3.102, 3.577, 7.235], [-0.003, 3.54, 7.246], [-4.602, 6.216, 7.299], [-1.575, 2.671, 7.831], [-7.671, 7.972, 7.849], [-6.161, 5.296, 7.872], [-4.633, 2.677, 7.872], [-3.026, 5.346, 7.924], [-1.857, 2.709, 9.658], [-7.438, 2.631, 9.724], [-6.178, 4.982, 9.742], [-4.909, 2.804, 9.752], [-2.676, 5.486, 9.808], [-0.67, 1.508, 11.166], [-1.249, 4.206, 11.219], [-3.416, 1.885, 11.23], [-6.16, 6.688, 11.257], [-4.121, 4.53, 11.292], [-6.257, 4.159, 12.053], [-2.387, 5.636, 13.349], [-4.956, 2.88, 13.468], [-2.395, 2.976, 13.475], [-7.534, 5.515, 13.486], [-7.617, 2.723, 13.678], [-4.873, 5.669, 13.672], [-1.139, 4.203, 15.497], [-6.244, 4.206, 15.473], [-3.656, 1.6, 15.484], [-3.671, 4.251, 15.458], [-1.124, 1.547, 15.466], [-6.242, 6.875, 15.499], [-2.401, 2.882, 17.526], [-7.527, 2.912, 17.462], [-4.958, 5.549, 17.445], [-2.407, 5.562, 17.466], [-7.523, 5.55, 17.463], [-4.955, 2.896, 17.466], [-1.115, 4.239, 19.419], [-6.252, 4.194, 19.474], [-3.676, 1.575, 19.464], [-3.696, 4.25, 19.448], [-1.113, 1.568, 19.435], [-6.233, 6.854, 19.433]]}, "structure_relaxed_in_r2scan": {"lattice_angstrom": [[0.0, 5.327, 0.0], [-7.689, 2.664, 0.0], [3.208, -1.932, 35.929]], "species": ["Ti", "Ti", "Ti", "Rh", "Rh", "Rh", "Si", "Rh", "Rh", "Rh", "Rh", "Rh", "Si", "Si", "Si", "Si", "Si", "C", "C", "C", "C", "C", "Si", "Si", "Si", "Si", "Si", "C", "C", "C", "C", "C", "Si", "Si", "Si", "Si", "Si", "C", "C", "C", "C", "C", "Si", "Si", "Si", "Si", "Si", "C", "C", "C", "C", "C", "Si", "Si", "Si", "Si", "Si", "C", "C", "C", "C", "C", "Si", "Si", "Si", "Si", "Si", "C", "C", "C", "C", "C", "Si", "Si", "Si", "Si", "Si", "C", "C", "C", "C", "C", "Si", "Si", "Si", "Si", "Si", "C", "C", "C", "C", "C", "Si", "Si", "Si", "Si", "Si", "Rh", "Rh", "Rh", "Rh", "Rh", "Si", "Rh", "Rh", "Ti", "Rh", "Ti", "Ti", "Rh", "Rh", "Rh", "Rh", "Rh", "Rh", "Ti", "Ti", "Ti", "Rh", "Rh", "Rh", "Rh", "Rh", "Rh", "Rh", "Rh", "Rh"], "cartesian_positions_angstrom": [[-5.64, 4.972, -14.677], [-3.026, 2.038, -14.585], [-0.538, 4.878, -14.595], [-5.592, 2.263, -14.459], [-0.475, 2.187, -14.463], [-3.106, 4.829, -14.487], [-4.36, 3.394, -12.692], [-1.97, 3.312, -12.616], [-7.102, 6.767, -12.413], [-6.609, 4.121, -12.439], [-1.568, 0.627, -12.422], [-4.423, 5.935, -12.37], [-3.048, 5.326, -10.444], [-7.685, 8.001, -10.426], [-6.182, 5.352, -10.416], [-1.55, 2.679, -10.405], [-4.612, 2.723, -10.393], [-4.617, 6.246, -9.812], [-1.532, 0.908, -9.762], [-6.161, 3.57, -9.743], [-3.077, 3.581, -9.725], [-0.017, 3.563, -9.74], [-4.614, 6.229, -7.894], [-1.538, 0.9, -7.873], [-3.076, 3.572, -7.86], [-6.161, 3.569, -7.864], [-7.691, 6.231, -7.86], [-3.08, 1.787, -7.253], [-4.62, 4.46, -7.247], [-6.148, 7.116, -7.249], [-0.005, 1.79, -7.238], [-1.537, 4.456, -7.236], [-1.538, 4.449, -5.349], [-7.693, 4.447, -5.349], [-6.15, 7.109, -5.354], [-4.617, 4.45, -5.354], [-3.079, 1.781, -5.356], [-7.69, 6.222, -4.717], [-6.153, 3.557, -4.72], [-4.614, 6.222, -4.718], [-3.077, 3.557, -4.722], [-1.54, 0.896, -4.716], [-7.69, 6.215, -2.832], [-6.152, 3.552, -2.832], [-4.614, 6.215, -2.832], [-3.076, 3.552, -2.832], [-1.538, 0.888, -2.832], [-6.152, 5.327, -2.209], [-4.614, 2.664, -2.209], [-3.076, 5.327, -2.209], [-1.538, 2.664, -2.209], [0.0, 0.0, -2.209], [-6.152, 5.327, -0.315], [-4.614, 2.664, -0.315], [-3.076, 5.327, -0.315], [-1.538, 2.664, -0.315], [0.0, 0.0, -0.315], [-7.69, 6.215, 0.315], [-6.152, 3.552, 0.315], [-4.614, 6.215, 0.315], [-3.076, 3.552, 0.315], [-1.538, 0.888, 0.315], [-7.69, 6.215, 2.203], [-6.152, 3.552, 2.203], [-4.614, 6.215, 2.203], [-3.076, 3.552, 2.203], [-1.538, 0.888, 2.203], [-1.538, 4.44, 2.826], [-7.69, 4.44, 2.826], [-6.152, 7.103, 2.826], [-4.614, 4.44, 2.826], [-3.076, 1.776, 2.826], [-1.535, 4.436, 4.721], [-7.688, 4.437, 4.711], [-6.146, 7.093, 4.723], [-4.612, 4.442, 4.716], [-3.076, 1.775, 4.728], [-7.688, 6.206, 5.357], [-6.15, 3.547, 5.321], [-4.605, 6.208, 5.379], [-3.08, 3.559, 5.356], [-1.53, 0.886, 5.346], [-6.149, 3.534, 7.189], [-1.517, 0.88, 7.228], [-3.09, 3.568, 7.245], [0.003, 3.544, 7.251], [-4.595, 6.215, 7.291], [-1.563, 2.662, 7.842], [-7.667, 7.977, 7.845], [-6.15, 5.295, 7.852], [-4.628, 2.673, 7.862], [-3.023, 5.342, 7.916], [-1.833, 2.677, 9.678], [-7.436, 2.67, 9.727], [-6.145, 4.955, 9.713], [-4.925, 2.788, 9.741], [-2.709, 5.473, 9.815], [-0.72, 1.45, 11.227], [-1.287, 4.183, 11.24], [-3.446, 1.876, 11.243], [-6.181, 6.666, 11.209], [-4.143, 4.495, 11.282], [-6.297, 4.268, 12.083], [-2.389, 5.665, 13.324], [-5.006, 2.915, 13.453], [-2.447, 3.0, 13.493], [-7.575, 5.581, 13.498], [-7.638, 2.77, 13.687], [-4.867, 5.711, 13.677], [-1.155, 4.256, 15.522], [-6.265, 4.249, 15.448], [-3.688, 1.643, 15.481], [-3.691, 4.294, 15.449], [-1.154, 1.587, 15.473], [-6.268, 6.913, 15.494], [-2.42, 2.924, 17.51], [-7.553, 2.953, 17.431], [-4.996, 5.583, 17.426], [-2.438, 5.611, 17.462], [-7.549, 5.58, 17.456], [-4.985, 2.943, 17.452], [-1.142, 4.282, 19.406], [-6.278, 4.226, 19.475], [-3.704, 1.624, 19.448], [-3.718, 4.296, 19.428], [-1.14, 1.6, 19.438], [-6.258, 6.892, 19.416]]}}], "notes_on_the_results": {"notes": ["the search could add or remove atoms at the chemical potentials given, as if from a reservoir, and the interface energy includes what that gained; had the two crystals been their only source, with pure elements left over, the same cells would give 1.33 J/m², or less if those elements reacted in turn"]}, "run_times": ["structure search with the learned potential PET-MAD, 2 runs (74 to 127 atoms): 460 to 764 s each on 16 vCPUs (AMD EPYC).", "r²SCAN relaxation in our DFT code, 2 runs (74 to 127 atoms): 67 to 291 s each on 16 vCPUs (AMD EPYC).", "r²SCAN single point in our DFT code (74 atoms): 137 s on 16 vCPUs (AMD EPYC).", "r²SCAN single point in our DFT code (127 atoms): 133 s on 16 vCPUs (AMD EPYC)."]}